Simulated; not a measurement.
{"formula": "NiPt6Ga2", "space_group": "C2/m", "property": "plasma frequency and Fermi velocity", "method": {"name": "r²SCAN", "program": "The DFT code and BoltzTraP2 26.3.1", "known_error": "In our tests on 28 metals, its plasma frequencies missed the measured ones by 13% in the median and were mostly too high, most of all in the magnets Fe and FeSn, at 1.7 and 2.6 times the measured."}, "notes": ["BoltzTraP2 interpolated the bands from 4730 irreducible k-points. The sums over the Fermi surface are at 300 K, without spin–orbit coupling. The plasma frequency is Drude's, unscreened. All electrons are taken to have one mean free path λ, which isn't calculated. Correlations that make electrons heavier are left out.", "These are the figures of the magnetic order that is given, and can change much with that order.", "The remaining notes are on the crystal's structure and ground state.", "r²SCAN can give a metal moments that are too large, or that the real one lacks, and can choose the wrong order."], "structure": {"cell": {"a": 8.532, "b": 4.015, "c": 8.064, "beta": 107.43}, "sites": [["Ni", "2a", 0, 0, 0], ["Pt", "4i", 0.0031, 0, 0.6818], ["Pt", "4i", 0.3331, 0, 0.4395], ["Pt", "4i", 0.348, 0, 0.0885], ["Ga", "4i", 0.3284, 0, 0.7663]], "relaxed_in": "r²SCAN", "starting_structure": "a calculated one from the Alexandria database"}, "values": {"plasma_frequency_eV": 3.36, "rms_fermi_velocity_1e5_m_per_s": 3.31, "resistivity_times_mean_free_path_1e-16_ohm_m2": 16.5, "lowest_plasma_frequency_eV": 2.24, "highest_plasma_frequency_eV": 4.06, "resistivity_times_mean_free_path_along_best_axis_1e-16_ohm_m2": 12.0, "resistivity_times_mean_free_path_along_worst_axis_1e-16_ohm_m2": 31.6}, "ground_state": {"method": "r²SCAN", "program": "dft", "energy_above_hull_meV_per_atom": 66, "magnetic_order": "antiferromagnetic"}, "notes_on_the_results": {"notes": ["The plasma frequency is 4.06 eV at 2° from a, 3.53 along b and 2.24 at 2° from the normal to the ab plane, with a root mean square of 3.36. On their own k-mesh, these sums have 0.58 states per eV and atom at the Fermi level.", "The resistivity times λ is 12.0 × 10⁻¹⁶ Ω m² at 4° from a, 15.0 along b and 31.6 at 4° from the normal to the ab plane, with a harmonic mean of 16.5."]}, "run_times": {"this_property": ["r²SCAN single point with band energies, 28 runs (18 atoms, 392 k-points, spin-polarised): from 46 s (bands at 82 k-points) to 4.3 min (bands at 320 k-points) on 16 vCPUs, summing to 58 min.", "BoltzTraP2, band interpolation and Boltzmann transport, 4 runs (18 atoms): from 7 s (22 bands, 82 irreducible k-points) to 34 s (24 bands, 1,794 irreducible k-points) on 4 vCPUs (AMD EPYC), summing to 57 s.", "BoltzTraP2, band interpolation and Boltzmann transport (18 atoms, 24 bands, 4,730 irreducible k-points): 67 s on 32 vCPUs (Intel Xeon).", "Together these used 16 vCPU-hours."]}}